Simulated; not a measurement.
{"series": "surface segregation, as the face changes (dopant: S; crystal: Si; cover: H)", "what_changes": "the face", "about": "These values are gathered from the members' own records, and the series may have further members that aren't given here. A pair of members is compared in the methods that have both. The methods disagree on it if two put it in opposite orders, each by more than any stated margin, and it's otherwise too close to tell if one is within that margin. Signs are counted likewise. A percentage is null where the mean size is within the margin. Agreement between methods doesn't show that they're right.", "quantities": [{"quantity": "the segregation energy from a deep layer to the lowest site in the outermost layer of the atoms that it replaces, with any cover left in place, in eV", "methods_and_checks": ["Plane-wave PAW DFT on slabs in the DFT code, with no zero-point terms. The structures were relaxed with r²SCAN+rVV10, and any other method is a single point on those. This sort of step missed our check against measurements. Against 6 measured segregation enthalpies on Si(001) and Ge(001), r²SCAN+rVV10 was off by 0.29 eV on average (53% of their mean size), and too low in 4. On the same structures the error was 0.30 eV (53%) in HSE06-D3(BJ), 0.26 eV (47%) in rev-vdW-DF2, 0.28 eV (51%) in RPBE. Of 9 differences over 0.3 eV between those cases, r²SCAN+rVV10 had the right sign in 8, and was off by 0.39 eV (72%) on average. The references are all one laboratory's, from growth that may not have reached equilibrium, and no compound was checked. RPBE has no dispersion term, so can put a state that dispersion binds, as it does a large adsorbed molecule, far too high. The methods' agreement is therefore also counted without it. "], "members": [{"member": "(001)-2×1", "note": "Its own record lists a doubt.", "r²SCAN+rVV10": -0.55, "HSE06-D3(BJ)": -0.81, "rev-vdW-DF2": -0.47, "RPBE": -0.48}, {"member": "(110)", "note": "Its own record lists a doubt.", "r²SCAN+rVV10": -0.44, "HSE06-D3(BJ)": -0.7, "rev-vdW-DF2": -0.36, "RPBE": -0.5}, {"member": "(111)", "note": "Its own record lists a doubt.", "r²SCAN+rVV10": -0.19, "HSE06-D3(BJ)": -0.38, "rev-vdW-DF2": -0.2, "RPBE": -0.28}], "agreement": {"margin": 0.03, "all methods but RPBE": {"on_each_member's_sign": {"agree": 3, "disagree": 0}, "on_each_pair's_order": {"agree": 3, "disagree": 0}}, "all methods": {"on_each_member's_sign": {"agree": 3, "disagree": 0}, "on_each_pair's_order": {"agree": 2, "disagree": 0, "too_close_to_tell": 1}}, "HSE06-D3(BJ) against r²SCAN+rVV10": {"on_each_member's_sign": {"agree": 3, "disagree": 0}, "on_each_pair's_order": {"agree": 3, "disagree": 0}, "mean_difference": -0.237, "mean_absolute_difference_as_percent_of_the_mean_size": 60.2, "mean_absolute_difference_in_changes_between_members_as_percent_of_their_mean_size": 19.4}, "rev-vdW-DF2 against r²SCAN+rVV10": {"on_each_member's_sign": {"agree": 3, "disagree": 0}, "on_each_pair's_order": {"agree": 3, "disagree": 0}, "mean_difference": 0.05, "mean_absolute_difference_as_percent_of_the_mean_size": 14.4, "mean_absolute_difference_in_changes_between_members_as_percent_of_their_mean_size": 25.0}, "RPBE against r²SCAN+rVV10": {"on_each_member's_sign": {"agree": 3, "disagree": 0}, "on_each_pair's_order": {"agree": 2, "disagree": 0, "too_close_to_tell": 1}, "mean_difference": -0.0267, "mean_absolute_difference_as_percent_of_the_mean_size": 18.6, "mean_absolute_difference_in_changes_between_members_as_percent_of_their_mean_size": 44.4}}}, {"quantity": "the segregation energy from a deep layer to the lowest site in the second outermost layer of the atoms that it replaces, with any cover left in place, in eV", "methods_and_checks": ["Plane-wave PAW DFT on slabs in the DFT code, with no zero-point terms. The structures were relaxed with r²SCAN+rVV10, and any other method is a single point on those. This sort of step missed our check against measurements. Against 6 measured segregation enthalpies on Si(001) and Ge(001), r²SCAN+rVV10 was off by 0.29 eV on average (53% of their mean size), and too low in 4. On the same structures the error was 0.30 eV (53%) in HSE06-D3(BJ), 0.26 eV (47%) in rev-vdW-DF2, 0.28 eV (51%) in RPBE. Of 9 differences over 0.3 eV between those cases, r²SCAN+rVV10 had the right sign in 8, and was off by 0.39 eV (72%) on average. The references are all one laboratory's, from growth that may not have reached equilibrium, and no compound was checked. RPBE has no dispersion term, so can put a state that dispersion binds, as it does a large adsorbed molecule, far too high. The methods' agreement is therefore also counted without it. "], "members": [{"member": "(001)-2×1", "note": "Its own record lists a doubt.", "r²SCAN+rVV10": -0.23, "HSE06-D3(BJ)": -0.38, "rev-vdW-DF2": -0.18, "RPBE": -0.21}, {"member": "(110)", "note": "Its own record lists a doubt.", "r²SCAN+rVV10": 0.12, "HSE06-D3(BJ)": 0.06, "rev-vdW-DF2": 0.14, "RPBE": 0.16}, {"member": "(111)", "note": "Its own record lists a doubt.", "r²SCAN+rVV10": 0.06, "HSE06-D3(BJ)": 0.02, "rev-vdW-DF2": 0.11, "RPBE": 0.13}], "agreement": {"margin": 0.03, "all methods but RPBE": {"on_each_member's_sign": {"agree": 2, "disagree": 0, "too_close_to_tell": 1}, "on_each_pair's_order": {"agree": 2, "disagree": 0, "too_close_to_tell": 1}}, "all methods": {"on_each_member's_sign": {"agree": 2, "disagree": 0, "too_close_to_tell": 1}, "on_each_pair's_order": {"agree": 2, "disagree": 0, "too_close_to_tell": 1}}, "HSE06-D3(BJ) against r²SCAN+rVV10": {"on_each_member's_sign": {"agree": 2, "disagree": 0, "too_close_to_tell": 1}, "on_each_pair's_order": {"agree": 3, "disagree": 0}, "mean_difference": -0.0833, "mean_absolute_difference_as_percent_of_the_mean_size": 61.0, "mean_absolute_difference_in_changes_between_members_as_percent_of_their_mean_size": 31.4}, "rev-vdW-DF2 against r²SCAN+rVV10": {"on_each_member's_sign": {"agree": 3, "disagree": 0}, "on_each_pair's_order": {"agree": 2, "disagree": 0, "too_close_to_tell": 1}, "mean_difference": 0.04, "mean_absolute_difference_as_percent_of_the_mean_size": 29.3, "mean_absolute_difference_in_changes_between_members_as_percent_of_their_mean_size": 8.6}, "RPBE against r²SCAN+rVV10": {"on_each_member's_sign": {"agree": 3, "disagree": 0}, "on_each_pair's_order": {"agree": 2, "disagree": 0, "too_close_to_tell": 1}, "mean_difference": 0.0433, "mean_absolute_difference_as_percent_of_the_mean_size": 31.7, "mean_absolute_difference_in_changes_between_members_as_percent_of_their_mean_size": 14.3}}}, {"quantity": "the segregation energy from a deep layer to a bare top site, whose covering atom goes to the gas as half a molecule, in eV", "methods_and_checks": ["Plane-wave PAW DFT on slabs in the DFT code, with no zero-point terms. The structures were relaxed with r²SCAN+rVV10, and any other method is a single point on those. This sort of step missed our check against measurements. Against 6 measured segregation enthalpies on Si(001) and Ge(001), r²SCAN+rVV10 was off by 0.29 eV on average (53% of their mean size), and too low in 4. On the same structures the error was 0.30 eV (53%) in HSE06-D3(BJ), 0.26 eV (47%) in rev-vdW-DF2, 0.28 eV (51%) in RPBE. Of 9 differences over 0.3 eV between those cases, r²SCAN+rVV10 had the right sign in 8, and was off by 0.39 eV (72%) on average. The references are all one laboratory's, from growth that may not have reached equilibrium, and no compound was checked. RPBE has no dispersion term, so can put a state that dispersion binds, as it does a large adsorbed molecule, far too high. The methods' agreement is therefore also counted without it. "], "members": [{"member": "(001)-2×1", "note": "Its own record lists a doubt. The program warned of one of its states in HSE06-D3(BJ).", "r²SCAN+rVV10": -1.24, "HSE06-D3(BJ)": -1.38, "rev-vdW-DF2": -1.08, "RPBE": -1.21}, {"member": "(110)", "note": "Its own record lists a doubt. The program warned of one of its states in HSE06-D3(BJ).", "r²SCAN+rVV10": -1.24, "HSE06-D3(BJ)": -1.34, "rev-vdW-DF2": -1.08, "RPBE": -1.24}, {"member": "(111)", "note": "Its own record lists a doubt.", "r²SCAN+rVV10": -1.29, "HSE06-D3(BJ)": -1.31, "rev-vdW-DF2": -1.26, "RPBE": -1.43}], "agreement": {"margin": 0.03, "all methods but RPBE": {"on_each_member's_sign": {"agree": 3, "disagree": 0}, "on_each_pair's_order": {"agree": 0, "disagree": 1, "too_close_to_tell": 2}}, "all methods": {"on_each_member's_sign": {"agree": 3, "disagree": 0}, "on_each_pair's_order": {"agree": 0, "disagree": 1, "too_close_to_tell": 2}}, "HSE06-D3(BJ) against r²SCAN+rVV10": {"on_each_member's_sign": {"agree": 3, "disagree": 0}, "on_each_pair's_order": {"agree": 0, "disagree": 1, "too_close_to_tell": 2}, "mean_difference": -0.0867, "mean_absolute_difference_as_percent_of_the_mean_size": 6.9, "mean_absolute_difference_in_changes_between_members_as_percent_of_their_mean_size": 240.0}, "rev-vdW-DF2 against r²SCAN+rVV10": {"on_each_member's_sign": {"agree": 3, "disagree": 0}, "on_each_pair's_order": {"agree": 2, "disagree": 0, "too_close_to_tell": 1}, "mean_difference": 0.117, "mean_absolute_difference_as_percent_of_the_mean_size": 9.3, "mean_absolute_difference_in_changes_between_members_as_percent_of_their_mean_size": 260.0}, "RPBE against r²SCAN+rVV10": {"on_each_member's_sign": {"agree": 3, "disagree": 0}, "on_each_pair's_order": {"agree": 2, "disagree": 0, "too_close_to_tell": 1}, "mean_difference": -0.0367, "mean_absolute_difference_as_percent_of_the_mean_size": 4.5, "mean_absolute_difference_in_changes_between_members_as_percent_of_their_mean_size": 340.0}}}]}